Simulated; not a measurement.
{"formula": "Ta2SeS3", "space_group": "P-6m2", "property": "magnetic ground state among collinear orders", "method": {"name": "r²SCAN+rVV10", "program": "dft", "known_error": "On metals with no moment on V to Ni or in an f shell in our tests, it told rightly whether a magnet has a net moment or is an antiferromagnet in 4 of 7, gave moments to 7 of 18 that have no magnetic order, and made weak magnets' moments several times too large. Its competing phases and elements may have used any of our builds. Put on one zero, their energies agreed within 0.13 meV per atom in nine of ten, but about one magnetic run in fifty ended in another state."}, "notes": ["The moments are spins alone, and a site's is that within a sphere whose radius is about 0.4 of its atom's shortest bond.", "A label such as Ta1 counts that element's sites, in the structure's order.", "The values with spin–orbit coupling rest on a further run, with no atom moved and the spins started along c. All the others leave it out.", "The magnetic orders were compared without spin–orbit coupling, which is strong on Ta, and can change which is lowest."], "caution": "Some of these results are doubtful; see the notes after them.", "structure": {"cell": {"a": 3.357, "c": 25.005}, "sites": [["Ta", "1a", 0, 0, 0], ["Ta", "1b", 0, 0, 0.5], ["Ta", "2h", "1/3", "2/3", 0.2456], ["Se", "2h", "1/3", "2/3", 0.4321], ["S", "2g", 0, 0, 0.1838], ["S", "2g", 0, 0, 0.3075], ["S", "2h", "1/3", "2/3", 0.0618]], "relaxed_in": "r²SCAN+rVV10", "starting_structure": "a calculated one from the Alexandria database"}, "values": {"magnetic_order": "ferromagnetic", "kind_of_order_is_decided_in_this_method": false, "net_moment_μB_per_formula_unit": 1.41, "magnetisation_T": 0.13, "site_moments_μB": {"Ta1": 0.32, "Ta2": 0.37, "Ta3": 0.31}, "spin_polarisation_at_fermi_level_percent": -42, "with_spin_orbit": {"sizes_of_spin_moments_μB": {"Ta": {"from": 0.14, "to": 0.33}}, "net_spin_moment_μB_per_formula_unit": 0.89}, "without_it_on_the_same_k_points": {"sizes_of_spin_moments_μB": {"Ta": 0.36}, "net_spin_moment_μB_per_formula_unit": 1.54}, "list_of_orders": [{"order": "parallel spins", "energy_meV_per_magnetic_atom": 0}, {"order": "spins opposed in none of the Ta1–Ta3 pairs at 6.44 Å and all of the Ta2–Ta3 pairs at 6.65 Å", "energy_meV_per_magnetic_atom": 1.0}, {"order": "spins opposed in all of the Ta1–Ta3 pairs at 6.44 Å and all of the Ta2–Ta3 pairs at 6.65 Å", "energy_meV_per_magnetic_atom": 2.6}]}, "ground_state": {"method": "r²SCAN+rVV10", "program": "dft", "energy_above_hull_meV_per_atom": 13}, "notes_on_the_results": {"notes": ["By their coarse meshes of k-points, the list's energies can be several meV off.", "The polarisation is averaged over about 0.1 eV, and is negative since it favours the minority spin.", "The magnetic order is undecided, since the lowest states are too close to rank with confidence. One of them has a net moment of 0.6 μB per formula unit, and the values are for another. DFT often gives a metal weak moments that the real one lacks, so this one's may not be real.", "This is the lowest state found from 15 collinear starts. The list's distances and energies, per Ta, are from rougher runs with fewer k-points, on the structure relaxed from parallel spins. With the two compared states relaxed and with the full k-points, the best other state lies 1.2 meV per Ta higher. The list leaves out further states, from +4.1 up.", "Spin–orbit coupling takes the ground state's density of states at the Fermi level from 0.47 to 0.61 per eV per atom."]}}